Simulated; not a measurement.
{"formula": "Sr2Ca6IrPd", "space_group": "Fm-3m", "property": "optical response and colour of a metal", "method": {"name": "r²SCAN", "program": "dft", "known_error": "In our tests on 21 metals, its reflectance near 633 nm missed the measured one by 4 percentage points in the median, but by 19 to 28 in copper, TiN and AuAl₂, and in an earlier test by 38 in VN."}, "notes": ["The spectrum is that of independent particles, without local fields or spin–orbit coupling. The free electrons' damping isn't calculated, but taken as 0.1 eV. The transitions between bands are smeared by 0.1 eV, and their lifetimes, which would smooth peaks and dips, are left out.", "The remaining notes are on the crystal's structure and ground state.", "r²SCAN can give a metal moments that are too large, or that the real one lacks, and can choose the wrong order."], "caution": "Some of these results are doubtful; see the notes after them.", "values": {"unscreened_plasma_energy_of_free_electrons_eV": null, "reflectance_percent": null, "colour_CIELAB": null}, "structure": {"cell": {"a": 11.403}, "sites": [["Sr", "8c", 0.25, 0.25, 0.25], ["Ca", "24e", 0.2452, 0, 0], ["Ir", "4a", 0, 0, 0], ["Pd", "4b", 0.5, 0.5, 0.5]], "relaxed_in": "r²SCAN", "starting_structure": "a calculated one from the Alexandria database"}, "ground_state": {"method": "r²SCAN", "program": "dft", "energy_above_hull_meV_per_atom": 41, "magnetic_order": "ferromagnetic"}, "notes_on_the_results": {"notes": ["The DFT code's run for the spectrum lost most of the crystal's weak moments, so these figures aren't those of its magnetic state. They aren't given as values.", "The free electrons' plasma energy is 3.35 eV. The mean ε₁ first rises through zero at 0.67 eV, but with an ε₂ of 39 that is too damped to count as a plasmon. The lowest zero that is sharp, or has little loss, is the plasmon at 5.48 eV.", "The transitions between bands give a mean ε₂ of 29 at 0.5 eV, 33 at 1 eV, 8.7 at 2 eV, 4.1 at 3 eV and 2.3 at 5 eV. Up to 8 eV, it has local peaks of 43 at 0.8 eV, 2.4 at 5.0 eV and 2.7 at 6.1 eV. It is already over 1 at 0.3 eV, the lowest energy that is looked at, so no onset is given. A clear window, in which it stays under 1 just above the plasmon, is looked for only where the plasmon lies under 5 eV.", "At 633 nm (1.96 eV) the mean ε is −4.6 + 8.8i, so that −ε₁/ε₂ is 0.52, and a flat surface reflects 54%, as a mean over polarisations.", "It reflects 50% at 450 nm, 57% at 550 nm and 55% at 650 nm. In daylight that is a lightness L* of 79, with a* = −4 (red is positive and green negative) and b* = 5 (yellow is positive and blue negative), for a chroma of 7.", "An opaque piece absorbs 39% of sunlight (AM1.5G), and a free film 10 nm thick would pass 46% of daylight.", "A sphere of it in water, far smaller than the wavelength, has a cross-section for absorption, in μm² for each μm³, of 44 from 400 to 700 nm and 8.4 from 700 to 1350 nm, as means over photon energy. Between 0.5 and 5 eV its most prominent peak is at 3.98 eV, where it is 129 and ε is −2.1 + 2.6i. The sphere's plasmon needs ε₁ near −3.5 and a small ε₂.", "From 800 to 2500 nm the transitions between bands give a mean ε₂ of 27. Within that range their ε₂ is 29 at 0.5 eV, 41 at 0.75 eV, 33 at 1 eV, 18 at 1.25 eV and 11 at 1.5 eV."]}, "run_times": {"this_property": ["r²SCAN single point with independent-particle optics (10 atoms, 6×6×6 k-mesh, 207 bands, k·p interpolation between the k-points, spin-polarised): 83 s on 4 vCPUs (AMD EPYC)."]}}